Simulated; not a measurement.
{"material": "amorphous SiO₂/largely crystalline HfO₂ with an oxide layer of 50% Pa and 50% Ti, at 3.6×10¹⁴ cations/cm²", "family": "thinner and thicker dipole layers between amorphous silica and largely crystalline hafnia", "design": {"dopant": "Pa", "codopant": "Ti", "share": 50, "cations": 4}, "added_cations_1e14_per_cm2": {"Pa": 1.81, "Ti": 1.81}, "method": "Learned potentials made this structure. NEP89 quenched the two films, and PET-MAD relaxed them, and then, with every mass set to 25 u, melted the middle of the stack at 5000 K, held it at 3200 K for 4.5 ps, cooled it to 1400 K in 9 ps and then to 100 K, and relaxed it. r²SCAN at 500 eV (PAW, Γ point, dipole correction) then relaxed it for up to 12 steps, towards 0.12 eV/Å. Atoms tagged 0 stayed where the potentials put them, and those tagged 2 moved as one body. The undoped stacks' and crystalline oxides' values were calculated beforehand in the DFT code, with the same PAW files. A threshold shift is the vacuum step of a blank, which is the same stack with a layer of HfO₂, less this stack's. The blank's layer has as many cations as this one. What HSE06 adds to the blank is taken from a blank with eight. No cell was tested for whether bonds still join the silica to the hafnia.", "check_against_measurements": "At this dose the method failed its check. With La, Al and Y, mean shifts from the blank were 0.165 V off, where predicting no shift gives 0.166, though the three came out in the measured order. From the stack with no layer, which wasn't the check's zero, they were 0.05 V off. The measured values were interpolated or scaled from other doses, and the other elements and quantities are unchecked at this one. No measured shift was compared for Pa. Measured with Ti alone, in other stacks: about +0.25 V for 1 nm of its oxide (Maeng et al., Applied Physics Letters 96, 082905, 2010).", "limits": "There is no silicon channel, gate metal or fixed charge, and the layer was put at the interface by hand. The potentials have no explicit long-range electrostatics. PET-MAD's energies favour large dipoles more than r²SCAN's do, so it probably exaggerates differences between layers. The slab's free faces can set its gap. The melt's height is fixed by an assumed volume for each oxide, which the added thickness mostly repeats.", "note": "This is one small glass. Its step scatters from glass to glass by 0.6 to 1.2 V, depending on the layer, so only the mean of many is a prediction. A state's shares are as the DFT code divides it among the atoms, and another division would give other shares.", "zero_of_the_shifts": "The blank only adds HfO₂ to HfO₂, which should shift nothing, yet its vacuum step lies 0.21 ± 0.05 V from that of the stack with no layer, for an unknown cause. So the zero of these shifts is unsure by about that much, and those from the blank were mostly more negative than the measured ones. This layer's mean shift is negative from the blank and positive from the stack with no layer, so the calculation doesn't show which way it moves a threshold.", "threshold_shift_of_all_cells_V": {"mean": -0.113, "standard_error": 0.058, "cells": 128, "mean_from_the_stack_with_no_layer": 0.1}, "r2SCAN": {"vacuum_step_hafnia_less_silica_eV": -1.508, "slab_gap_eV": 3.423, "highest_filled_state_shares": {"O": 0.94, "Si": 0.02, "Hf": 0.02, "Ti": 0.01, "Pa": 0.01}, "lowest_empty_state_shares": {"O": 0.09, "Si": 0.0, "Hf": 0.01, "Ti": 0.0, "Pa": 0.89}, "threshold_shift_V": -0.448, "largest_force_left_eV_per_angstrom": 0.072, "dopants": {"Pa": {"effective_coordination_number": 5.05, "oxygen_bond_angstrom": 2.149, "share_of_its_oxygens_on_Si": 0.27, "share_of_its_oxygens_on_Hf": 0.64}, "Ti": {"effective_coordination_number": 3.91, "oxygen_bond_angstrom": 1.82, "share_of_its_oxygens_on_Si": 0.38, "share_of_its_oxygens_on_Hf": 0.5}}, "Si_O_Si_bridges": 42, "oxygens_on_one_Si": 12, "O_O_bonds": 0}, "structure_from_the_learned_potentials": {"cell_angstrom": [10.5, 10.5, 28.0], "elements": "O O O O O Si O Si O O O O Si O Si O Si O Si O O O O Si O Si Si Si O Si O O O Si O Si Si O Si Si O O Si O O Si O Si O O O O O O O Si Si O O O O Si O O O O O O Si O O Si O O O O Hf O Hf Hf Hf Hf O O O O O O O Hf O O O O O O Hf O Hf Hf O O O O O O Hf O O O O Hf O Hf O O O Hf O Hf O O O O Hf O O O O O Hf Hf Hf O O Hf Hf O O Hf O Hf Hf Hf Ti O Pa O O O O Pa O O O Ti O", "tags": "1110100010101001100111111110100100011111110100100011001110100000010000101121112222212122212111212212111121221121212122222211221222121111121121121111111111111", "positions_angstrom": [[3.605, 2.078, 9.712], [2.401, 7.741, 9.913], [6.31, 5.952, 12.573], [7.817, 4.798, 8.019], [0.097, 4.03, 12.076], [1.522, 1.25, 6.268], [5.402, 3.393, 7.762], [4.64, 0.647, 6.4], [5.675, 1.893, 15.398], [2.52, 8.545, 5.448], [4.195, 4.507, 9.868], [1.077, 5.396, 6.749], [4.288, 0.661, 9.404], [9.558, 6.74, 7.98], [8.636, 4.002, 6.863], [9.691, 0.936, 9.526], [8.995, 6.927, 17.725], [3.071, 0.876, 6.154], [10.462, 2.067, 8.622], [0.886, 3.564, 14.642], [2.303, 8.506, 12.452], [7.596, 6.513, 10.075], [3.555, 0.531, 12.47], [10.154, 5.444, 11.402], [0.614, 1.376, 11.717], [1.428, 8.07, 11.179], [5.068, 0.982, 12.05], [1.106, 8.886, 6.166], [8.871, 5.87, 12.297], [4.436, 5.568, 5.767], [0.708, 10.421, 5.706], [0.729, 2.994, 9.724], [4.964, 9.688, 5.766], [10.241, 6.297, 6.561], [1.336, 2.779, 5.663], [8.644, 9.176, 12.903], [6.153, 5.486, 14.171], [8.932, 10.412, 11.89], [3.879, 3.214, 10.827], [10.193, 0.246, 10.943], [4.906, 4.44, 14.293], [9.699, 5.096, 9.901], [2.011, 4.146, 6.295], [0.477, 9.333, 10.718], [1.316, 8.785, 7.792], [4.153, 4.334, 8.247], [2.509, 3.387, 11.66], [5.995, 3.208, 6.238], [0.04, 7.7, 5.783], [4.352, 5.691, 7.388], [0.715, 6.637, 11.44], [9.002, 8.382, 18.48], [7.597, 3.036, 6.132], [9.241, 5.176, 5.894], [3.029, 10.17, 9.38], [1.01, 2.898, 11.305], [7.52, 6.63, 11.735], [9.753, 3.099, 7.604], [7.582, 8.191, 12.165], [5.626, 4.54, 5.373], [3.855, 8.33, 7.687], [4.02, 8.399, 6.057], [4.667, 7.1, 5.321], [5.421, 1.825, 5.634], [1.115, 1.322, 7.813], [5.352, 0.327, 10.576], [2.792, 3.655, 7.648], [5.012, 0.698, 7.984], [2.661, 8.774, 8.71], [3.067, 4.83, 5.253], [5.025, 2.629, 11.828], [8.626, 5.834, 8.949], [5.903, 6.704, 15.198], [5.736, 3.245, 19.042], [2.228, 2.089, 22.746], [3.993, 5.69, 16.995], [4.08, 9.653, 18.566], [5.757, 8.412, 18.906], [7.478, 8.487, 22.318], [2.226, 5.901, 21.223], [0.477, 8.488, 22.321], [0.478, 3.237, 22.321], [7.478, 7.014, 20.93], [9.148, 3.166, 19.065], [0.477, 9.739, 20.736], [0.007, 10.409, 16.702], [0.478, 1.766, 20.931], [5.728, 7.342, 22.745], [0.478, 4.488, 20.738], [5.576, 7.046, 17.221], [9.225, 9.781, 22.692], [0.692, 2.439, 17.47], [1.036, 5.218, 16.732], [9.614, 7.185, 16.248], [9.226, 2.089, 22.744], [6.12, 0.484, 13.142], [3.978, 8.487, 22.322], [7.476, 1.764, 20.93], [5.706, 1.834, 17.566], [5.726, 5.9, 21.223], [7.515, 6.248, 17.545], [4.235, 9.328, 14.508], [5.638, 5.731, 19.015], [8.201, 9.673, 14.401], [2.227, 7.34, 22.747], [1.184, 7.971, 18.16], [5.726, 0.651, 21.22], [9.227, 7.34, 22.746], [9.464, 2.17, 15.401], [2.214, 5.242, 19.047], [3.975, 4.487, 20.74], [0.434, 9.707, 18.599], [7.477, 9.738, 20.735], [2.204, 6.828, 16.901], [3.975, 9.737, 20.737], [5.74, 0.474, 19.148], [2.225, 9.782, 22.695], [2.226, 0.652, 21.221], [0.477, 7.015, 20.932], [9.227, 0.652, 21.22], [5.727, 2.091, 22.745], [5.726, 4.532, 22.697], [7.438, 0.567, 17.112], [6.715, 8.74, 16.666], [7.477, 3.236, 22.321], [3.977, 1.765, 20.932], [9.487, 5.871, 18.954], [3.977, 7.013, 20.934], [7.475, 4.488, 20.738], [2.224, 4.532, 22.698], [7.522, 4.384, 18.606], [9.227, 5.901, 21.222], [7.354, 9.603, 18.561], [1.646, 7.81, 15.279], [2.889, 1.943, 14.853], [0.99, 1.697, 15.525], [4.093, 4.467, 18.608], [9.226, 4.53, 22.694], [4.603, 0.177, 16.946], [0.392, 4.287, 18.42], [5.728, 9.782, 22.694], [9.053, 1.886, 17.426], [10.482, 8.808, 15.204], [3.977, 3.236, 22.322], [2.784, 9.831, 13.58], [4.03, 3.037, 17.117], [9.651, 4.466, 14.98], [2.233, 0.079, 19.002], [9.242, 4.363, 16.983], [1.178, 10.424, 14.42], [3.79, 8.147, 17.32], [6.118, 10.09, 15.118], [7.311, 3.008, 17.166], [9.203, 0.414, 19.045], [9.989, 8.37, 13.328], [4.267, 2.991, 15.228], [7.612, 4.769, 14.567]]}, "structure_after_r2SCAN": {"cell_angstrom": [10.5, 10.5, 28.0], "elements": "O O O O O Si O Si O O O O Si O Si O Si O Si O O O O Si O Si Si Si O Si O O O Si O Si Si O Si Si O O Si O O Si O Si O O O O O O O Si Si O O O O Si O O O O O O Si O O Si O O O O Hf O Hf Hf Hf Hf O O O O O O O Hf O O O O O O Hf O Hf Hf O O O O O O Hf O O O O Hf O Hf O O O Hf O Hf O O O O Hf O O O O O Hf Hf Hf O O Hf Hf O O Hf O Hf Hf Hf Ti O Pa O O O O Pa O O O Ti O", "tags": "1110100010101001100111111110100100011111110100100011001110100000010000101121112222212122212111212212111121221121212122222211221222121111121121121111111111111", "positions_angstrom": [[3.6, 2.086, 9.708], [2.405, 7.746, 9.914], [6.317, 6.026, 12.524], [7.817, 4.798, 8.019], [0.088, 4.059, 12.058], [1.522, 1.25, 6.268], [5.402, 3.393, 7.762], [4.64, 0.647, 6.4], [5.656, 2.027, 15.312], [2.52, 8.545, 5.448], [4.185, 4.521, 9.863], [1.077, 5.396, 6.749], [4.279, 0.667, 9.395], [9.558, 6.74, 7.98], [8.636, 4.002, 6.863], [9.694, 0.935, 9.517], [8.95, 7.1, 17.643], [3.071, 0.876, 6.154], [10.462, 2.067, 8.622], [0.903, 3.671, 14.572], [2.339, 8.531, 12.445], [7.615, 6.551, 10.057], [3.575, 0.573, 12.458], [10.163, 5.477, 11.388], [0.609, 1.398, 11.721], [1.446, 8.091, 11.185], [5.082, 1.018, 12.015], [1.106, 8.886, 6.166], [8.892, 5.936, 12.283], [4.436, 5.568, 5.767], [0.708, 10.421, 5.706], [0.726, 3.004, 9.716], [4.964, 9.688, 5.766], [10.241, 6.297, 6.561], [1.336, 2.779, 5.663], [8.647, 9.24, 12.876], [6.174, 5.58, 14.121], [8.917, 10.473, 11.858], [3.869, 3.23, 10.815], [10.202, 0.265, 10.933], [4.923, 4.538, 14.204], [9.699, 5.106, 9.902], [2.011, 4.146, 6.295], [0.485, 9.349, 10.728], [1.316, 8.785, 7.792], [4.153, 4.334, 8.247], [2.503, 3.397, 11.656], [5.995, 3.208, 6.238], [0.04, 7.7, 5.783], [4.352, 5.691, 7.388], [0.741, 6.652, 11.458], [8.948, 8.556, 18.388], [7.597, 3.036, 6.132], [9.241, 5.176, 5.894], [3.023, 10.174, 9.376], [1.004, 2.919, 11.297], [7.542, 6.689, 11.706], [9.753, 3.099, 7.604], [7.603, 8.248, 12.132], [5.626, 4.54, 5.373], [3.855, 8.33, 7.687], [4.02, 8.399, 6.057], [4.667, 7.1, 5.321], [5.421, 1.825, 5.634], [1.115, 1.322, 7.813], [5.355, 0.34, 10.556], [2.792, 3.655, 7.648], [5.012, 0.698, 7.984], [2.661, 8.774, 8.71], [3.067, 4.83, 5.253], [5.037, 2.661, 11.795], [8.626, 5.834, 8.949], [5.908, 6.786, 15.149], [5.688, 3.42, 18.963], [2.18, 2.28, 22.643], [3.951, 5.826, 16.883], [4.038, 9.814, 18.478], [5.716, 8.586, 18.834], [7.429, 8.677, 22.216], [2.178, 6.091, 21.121], [0.429, 8.678, 22.219], [0.429, 3.427, 22.218], [7.429, 7.204, 20.828], [9.107, 3.33, 18.993], [0.428, 9.929, 20.634], [-0.045, 10.573, 16.613], [0.43, 1.956, 20.828], [5.68, 7.532, 22.642], [0.43, 4.679, 20.636], [5.529, 7.195, 17.138], [9.177, 9.971, 22.589], [0.666, 2.594, 17.39], [0.957, 5.361, 16.618], [9.57, 7.321, 16.167], [9.178, 2.28, 22.642], [6.166, 0.543, 13.084], [3.93, 8.677, 22.219], [7.428, 1.954, 20.828], [5.668, 2.012, 17.494], [5.678, 6.091, 21.12], [7.476, 6.413, 17.486], [4.295, 9.397, 14.48], [5.574, 5.908, 18.914], [8.204, 9.735, 14.37], [2.178, 7.53, 22.644], [1.1, 8.146, 18.067], [5.678, 0.842, 21.118], [9.179, 7.53, 22.644], [9.464, 2.345, 15.321], [2.17, 5.461, 18.916], [3.927, 4.677, 20.637], [0.395, 9.887, 18.513], [7.428, 9.928, 20.632], [2.157, 6.951, 16.87], [3.927, 9.927, 20.635], [5.7, 0.654, 19.054], [2.176, 9.972, 22.592], [2.178, 0.842, 21.119], [0.429, 7.205, 20.829], [9.179, 0.842, 21.117], [5.679, 2.281, 22.643], [5.678, 4.723, 22.594], [7.389, 0.72, 16.991], [6.679, 8.878, 16.59], [7.429, 3.426, 22.219], [3.929, 1.955, 20.829], [9.457, 6.042, 18.855], [3.928, 7.203, 20.832], [7.426, 4.678, 20.635], [2.176, 4.722, 22.595], [7.492, 4.546, 18.514], [9.179, 6.091, 21.119], [7.303, 9.769, 18.466], [1.633, 7.933, 15.242], [2.877, 2.049, 14.792], [0.982, 1.811, 15.455], [4.052, 4.635, 18.511], [9.178, 4.72, 22.592], [4.601, 0.312, 16.859], [0.341, 4.442, 18.332], [5.679, 9.972, 22.591], [9.017, 2.055, 17.337], [10.475, 8.941, 15.158], [3.929, 3.426, 22.22], [2.818, 9.859, 13.571], [4.008, 3.191, 17.022], [9.686, 4.603, 14.92], [2.192, 0.258, 18.893], [9.206, 4.475, 16.91], [1.219, 10.516, 14.388], [3.727, 8.271, 17.297], [6.134, 10.277, 15.092], [7.27, 3.159, 17.096], [9.151, 0.595, 18.942], [10.016, 8.468, 13.284], [4.24, 3.118, 15.14], [7.635, 4.875, 14.514]]}, "run_times": ["melt and quench of 2 cells with the learned potential PET-MAD, 64 runs (157 atoms): 2,881 to 5,072 s each on 4 vCPUs (AMD EPYC, Intel Xeon).", "r²SCAN relaxation, 128 runs (157 atoms): 194 to 1,286 s each on 16 vCPUs (AMD EPYC, Intel Xeon).", "HSE06 single point, 4 runs (157 atoms): 409 to 692 s each on 16 vCPUs (AMD EPYC)."]}